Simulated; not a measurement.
{"formula": "BaPd6Sb4", "space_group": "P-6m2", "property": "relaxed structure and formation energy", "method": {"name": "r²SCAN", "program": "dft", "known_error": "On compounds other than oxides and halides in our tests, it missed measured formation enthalpies by 0.06 eV per atom and volumes by 1.6% on average. Its competing phases and elements may have used any of our builds. Put on one zero, their energies agreed within 0.13 meV per atom in nine of ten, but about one magnetic run in fifty ended in another state."}, "notes": ["A learned potential took the relaxation's first steps, and DFT finished it. No distortion of lower symmetry was looked for, except any that an order of spins or orbitals brings, so the crystal may be unstable against one.", "The values with spin–orbit coupling rest on a further run, with no atom moved. All the others leave it out.", "The hull is built from a list of measured and predicted phases of these elements, in the same method. Most of those were relaxed by a learned potential and then loosely by DFT, which in a few left the potential's cell as it was.", "In our tests the cohesive energies of 22 transition metals missed by 0.4 eV per atom on average, and a compound carries its elements' errors in proportion.", "The states at the Fermi level are averaged over about 0.1 eV.", "A label such as Pd1 counts that element's sites, in the structure's order.", "The formation energy is relative to bcc Ba, fcc Pd (ferromagnetic in r²SCAN, unlike the real metal; the moments lower that metal by about 10 meV per Pd atom) and rhombohedral Sb.", "Our list of phases has no other structure of this formula, so none was compared."], "values": {"formation_energy_eV_per_atom": -0.572, "energy_above_hull_meV_per_atom": 73, "cohesive_energy_eV_per_atom": 3.92, "band_gap_eV": 0.0, "states_at_fermi_level_per_eV_per_atom": 0.42, "unenhanced_sommerfeld_coefficient_mJ_per_K2_per_mol_of_atoms": 1.0, "density_g_per_cm3": 9.37, "volume_Å3_per_atom": 20.34, "magnetic_order": "none", "formation_energy_with_spin_orbit_eV_per_atom": -0.566, "band_gap_with_spin_orbit_eV": 0.0, "states_at_fermi_level_with_spin_orbit_per_eV_per_atom": 0.43, "dimensions_of_bonding": 3, "is_polar": false, "nearest_neighbours_Å": {"Pd–Sb": 2.68, "Ba–Sb": 3.37}, "neighbours": {"Ba": "6 Sb at 3.37 Å and 12 Pd (6 at 3.52 and 6 at 3.89 Å)", "Pd1": "5 Sb (1 at 2.76 and 4 at 2.81 Å), 6 Pd (2 at 2.92 and 4 at 3.25 Å) and 2 Ba at 3.89 Å", "Pd2": "4 Sb (2 at 2.68 and 2 at 2.75 Å), 6 Pd (2 at 2.92 and 4 at 3.25 Å) and 2 Ba at 3.52 Å", "Sb1": "9 Pd (6 at 2.75 and 3 at 2.76 Å)", "Sb2": "6 Pd (2 at 2.68 and 4 at 2.81 Å), 2 Sb at 3.24 Å and 2 Ba at 3.37 Å"}, "lowest_mixture_of_other_formulas": [{"formula": "BaPd5Sb3", "space_group": "Cmcm", "share_of_atoms": 0.818, "formation_energy_eV_per_atom": -0.693, "structure_is_from": "Alexandria"}, {"formula": "PdSb", "space_group": "P6_3/mmc", "share_of_atoms": 0.182, "formation_energy_eV_per_atom": -0.429, "structure_is_from": "the Materials Project"}], "energy_above_that_mixture_meV_per_atom": 73}, "structure": {"cell": {"a": 7.707, "c": 4.35}, "sites": [["Ba", "1a", 0, 0, 0], ["Pd", "3j", 0.5403, 0.4597, 0], ["Pd", "3k", 0.2072, 0.7928, 0.5], ["Sb", "1c", "1/3", "2/3", 0], ["Sb", "3k", 0.8067, 0.1933, 0.5]], "relaxed_in": "r²SCAN", "before_relaxation": {"source": "a calculated one from the Alexandria database", "space_group": "P-6m2", "cell": {"a": 7.755, "c": 4.384}, "sites": [["Ba", "1a", 0, 0, 0], ["Pd", "3j", 0.5399, 0.4601, 0], ["Pd", "3k", 0.2068, 0.7932, 0.5], ["Sb", "1c", "1/3", "2/3", 0], ["Sb", "3k", 0.8066, 0.1934, 0.5]]}}, "notes_on_the_results": {"notes": ["No lower state came from starting with parallel spins."]}, "run_times": {"relaxation_and_ground_state": ["The learned potential PET-MAD, first guess at the structure, which DFT may not use (11 atoms): 10 s on 4 vCPUs (Intel Xeon).", "r²SCAN single point, 5 runs (11 atoms): from 17 s (200 k-points, light settings) to 42 s (588 k-points) on 4 vCPUs (Intel Xeon), summing to 2.3 min.", "r²SCAN relaxation, 2 runs (11 atoms): 15 s (588 k-points, 4 steps) and 16 s (225 k-points, 5 steps) on 16 vCPUs.", "r²SCAN single point with band energies (11 atoms, 225 k-points, bands at 116 k-points): 10 s on 16 vCPUs (AMD EPYC).", "r²SCAN single point with density of states (11 atoms, 112 k-points, 896-point k-mesh for the density of states): 35 s on 4 vCPUs (Intel Xeon).", "r²SCAN+SOC single point with density of states (11 atoms, 112 k-points, 896-point k-mesh for the density of states): 89 s on 16 vCPUs (Intel Xeon).", "Together these used 47 vCPU-minutes."]}}